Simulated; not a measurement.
{"series": "surface segregation, as the dopant changes (crystal: Si; face: (001)-2×1; cover: H; strain: strained by −1.5% in its plane)", "what_changes": "the dopant", "about": "These values are gathered from the members' own records, and the series may have further members that aren't given here. A pair of members is compared in the methods that have both. The methods disagree on it if two put it in opposite orders, each by more than any stated margin, and it's otherwise too close to tell if one is within that margin. Signs are counted likewise. A percentage is null where the mean size is within the margin. Agreement between methods doesn't show that they're right.", "quantities": [{"quantity": "the segregation energy from a deep layer to the lowest site in the outermost layer of the atoms that it replaces, with any cover left in place, in eV", "methods_and_checks": ["Plane-wave PAW DFT on slabs in VASP 6.6.1, with no zero-point terms. The structures were relaxed with r²SCAN+rVV10, and any other method is a single point on those. This sort of step missed our check against measurements. Against 6 measured segregation enthalpies on Si(001) and Ge(001), r²SCAN+rVV10 was off by 0.29 eV on average (53% of their mean size), and too low in 4. On the same structures the error was 0.30 eV (53%) in HSE06-D3(BJ), 0.26 eV (47%) in rev-vdW-DF2, 0.28 eV (51%) in RPBE. Of 9 differences over 0.3 eV between those cases, r²SCAN+rVV10 had the right sign in 8, and was off by 0.39 eV (72%) on average. The references are all one laboratory's, from growth that may not have reached equilibrium, and no compound was checked. These checks, and any counts of repeated searches, are from calculations in our DFT code, another code. On our DFT code's structures for 81 cases, VASP's barriers and energies differed from that code's by a mean 0.016 eV in r²SCAN+rVV10 (1.4% of their mean size), by 0.009 eV or less in HSE06-D3(BJ) and RPBE (under 1%), and by 0.031 eV in rev-vdW-DF2 (3%). In the 38 quickest of 64 cases that were repeated whole, r²SCAN+rVV10's values differed by a median 0.013 eV (1%). But three of those searches ended with another path or site, and had values up to fourfold, or 1.5 eV, apart. RPBE has no dispersion term, so can put a state that dispersion binds, as it does a large adsorbed molecule, far too high. The methods' agreement is therefore also counted without it. "], "members": [{"member": "Al", "r²SCAN+rVV10": -0.16, "HSE06-D3(BJ)": -0.21, "rev-vdW-DF2": -0.19, "RPBE": -0.18}, {"member": "Ga", "r²SCAN+rVV10": 0.08, "HSE06-D3(BJ)": -0.02, "rev-vdW-DF2": 0.02, "RPBE": -0.01}, {"member": "In", "r²SCAN+rVV10": -0.43, "HSE06-D3(BJ)": -0.45, "rev-vdW-DF2": -0.47, "RPBE": -0.52}, {"member": "Sb", "note": "Its own record lists a doubt.", "HSE06-D3(BJ)": 0.44, "rev-vdW-DF2": 0.3, "RPBE": 0.3}, {"member": "Sn", "r²SCAN+rVV10": -0.19, "HSE06-D3(BJ)": -0.14, "rev-vdW-DF2": -0.23, "RPBE": -0.25}]}, {"quantity": "the segregation energy from a deep layer to the lowest site in the second outermost layer of the atoms that it replaces, with any cover left in place, in eV", "methods_and_checks": ["Plane-wave PAW DFT on slabs in VASP 6.6.1, with no zero-point terms. The structures were relaxed with r²SCAN+rVV10, and any other method is a single point on those. This sort of step missed our check against measurements. Against 6 measured segregation enthalpies on Si(001) and Ge(001), r²SCAN+rVV10 was off by 0.29 eV on average (53% of their mean size), and too low in 4. On the same structures the error was 0.30 eV (53%) in HSE06-D3(BJ), 0.26 eV (47%) in rev-vdW-DF2, 0.28 eV (51%) in RPBE. Of 9 differences over 0.3 eV between those cases, r²SCAN+rVV10 had the right sign in 8, and was off by 0.39 eV (72%) on average. The references are all one laboratory's, from growth that may not have reached equilibrium, and no compound was checked. These checks, and any counts of repeated searches, are from calculations in our DFT code, another code. On our DFT code's structures for 81 cases, VASP's barriers and energies differed from that code's by a mean 0.016 eV in r²SCAN+rVV10 (1.4% of their mean size), by 0.009 eV or less in HSE06-D3(BJ) and RPBE (under 1%), and by 0.031 eV in rev-vdW-DF2 (3%). In the 38 quickest of 64 cases that were repeated whole, r²SCAN+rVV10's values differed by a median 0.013 eV (1%). But three of those searches ended with another path or site, and had values up to fourfold, or 1.5 eV, apart. RPBE has no dispersion term, so can put a state that dispersion binds, as it does a large adsorbed molecule, far too high. The methods' agreement is therefore also counted without it. "], "members": [{"member": "Al", "r²SCAN+rVV10": -0.01, "rev-vdW-DF2": -0.02, "RPBE": -0.02}, {"member": "Ga", "r²SCAN+rVV10": 0.07, "rev-vdW-DF2": 0.04, "RPBE": 0.04}, {"member": "In", "r²SCAN+rVV10": -0.21, "HSE06-D3(BJ)": -0.21, "rev-vdW-DF2": -0.23, "RPBE": -0.23}, {"member": "Sb", "note": "Its own record lists a doubt.", "r²SCAN+rVV10": -0.01, "HSE06-D3(BJ)": 0.06, "rev-vdW-DF2": -0.02, "RPBE": -0.01}, {"member": "Sn", "r²SCAN+rVV10": -0.18, "HSE06-D3(BJ)": -0.13, "rev-vdW-DF2": -0.19, "RPBE": -0.19}], "agreement": {"margin": 0.03, "all methods but RPBE": {"on_each_member's_sign": {"agree": 3, "disagree": 0, "too_close_to_tell": 2}, "on_each_pair's_order": {"agree": 8, "disagree": 0, "too_close_to_tell": 2}}, "all methods": {"on_each_member's_sign": {"agree": 3, "disagree": 0, "too_close_to_tell": 2}, "on_each_pair's_order": {"agree": 8, "disagree": 0, "too_close_to_tell": 2}}, "rev-vdW-DF2 against r²SCAN+rVV10": {"on_each_member's_sign": {"agree": 3, "disagree": 0, "too_close_to_tell": 2}, "on_each_pair's_order": {"agree": 8, "disagree": 0, "too_close_to_tell": 2}, "mean_difference": -0.016, "mean_absolute_difference_as_percent_of_the_mean_size": 16.7, "mean_absolute_difference_in_changes_between_members_as_percent_of_their_mean_size": 6.8}, "HSE06-D3(BJ) against r²SCAN+rVV10": {"on_each_member's_sign": {"agree": 2, "disagree": 0, "too_close_to_tell": 1}, "on_each_pair's_order": {"agree": 2, "disagree": 0, "too_close_to_tell": 1}, "mean_difference": 0.04, "mean_absolute_difference_as_percent_of_the_mean_size": 30.0, "mean_absolute_difference_in_changes_between_members_as_percent_of_their_mean_size": 35.0}, "RPBE against r²SCAN+rVV10": {"on_each_member's_sign": {"agree": 3, "disagree": 0, "too_close_to_tell": 2}, "on_each_pair's_order": {"agree": 8, "disagree": 0, "too_close_to_tell": 2}, "mean_difference": -0.014, "mean_absolute_difference_as_percent_of_the_mean_size": 14.6, "mean_absolute_difference_in_changes_between_members_as_percent_of_their_mean_size": 9.6}}}, {"quantity": "the segregation energy from a deep layer to a bare top site, whose covering atom goes to the gas as half a molecule, in eV", "methods_and_checks": ["Plane-wave PAW DFT on slabs in VASP 6.6.1, with no zero-point terms. The structures were relaxed with r²SCAN+rVV10, and any other method is a single point on those. This sort of step missed our check against measurements. Against 6 measured segregation enthalpies on Si(001) and Ge(001), r²SCAN+rVV10 was off by 0.29 eV on average (53% of their mean size), and too low in 4. On the same structures the error was 0.30 eV (53%) in HSE06-D3(BJ), 0.26 eV (47%) in rev-vdW-DF2, 0.28 eV (51%) in RPBE. Of 9 differences over 0.3 eV between those cases, r²SCAN+rVV10 had the right sign in 8, and was off by 0.39 eV (72%) on average. The references are all one laboratory's, from growth that may not have reached equilibrium, and no compound was checked. These checks, and any counts of repeated searches, are from calculations in our DFT code, another code. On our DFT code's structures for 81 cases, VASP's barriers and energies differed from that code's by a mean 0.016 eV in r²SCAN+rVV10 (1.4% of their mean size), by 0.009 eV or less in HSE06-D3(BJ) and RPBE (under 1%), and by 0.031 eV in rev-vdW-DF2 (3%). In the 38 quickest of 64 cases that were repeated whole, r²SCAN+rVV10's values differed by a median 0.013 eV (1%). But three of those searches ended with another path or site, and had values up to fourfold, or 1.5 eV, apart. RPBE has no dispersion term, so can put a state that dispersion binds, as it does a large adsorbed molecule, far too high. The methods' agreement is therefore also counted without it. "], "members": [{"member": "Al", "r²SCAN+rVV10": -0.2, "HSE06-D3(BJ)": -0.44, "rev-vdW-DF2": -0.18, "RPBE": -0.22}, {"member": "Ga", "r²SCAN+rVV10": -0.15, "HSE06-D3(BJ)": -0.43, "rev-vdW-DF2": -0.16, "RPBE": -0.25}, {"member": "In", "r²SCAN+rVV10": -0.61, "HSE06-D3(BJ)": -0.8, "rev-vdW-DF2": -0.6, "RPBE": -0.68}, {"member": "Sb", "note": "Its own record lists a doubt.", "r²SCAN+rVV10": -1.29, "HSE06-D3(BJ)": -1.26, "rev-vdW-DF2": -1.27, "RPBE": -1.37}], "agreement": {"margin": 0.03, "all methods but RPBE": {"on_each_member's_sign": {"agree": 4, "disagree": 0}, "on_each_pair's_order": {"agree": 5, "disagree": 0, "too_close_to_tell": 1}}, "all methods": {"on_each_member's_sign": {"agree": 4, "disagree": 0}, "on_each_pair's_order": {"agree": 5, "disagree": 0, "too_close_to_tell": 1}}, "HSE06-D3(BJ) against r²SCAN+rVV10": {"on_each_member's_sign": {"agree": 4, "disagree": 0}, "on_each_pair's_order": {"agree": 5, "disagree": 0, "too_close_to_tell": 1}, "mean_difference": -0.17, "mean_absolute_difference_as_percent_of_the_mean_size": 32.9, "mean_absolute_difference_in_changes_between_members_as_percent_of_their_mean_size": 25.6}, "rev-vdW-DF2 against r²SCAN+rVV10": {"on_each_member's_sign": {"agree": 4, "disagree": 0}, "on_each_pair's_order": {"agree": 5, "disagree": 0, "too_close_to_tell": 1}, "mean_difference": 0.01, "mean_absolute_difference_as_percent_of_the_mean_size": 2.7, "mean_absolute_difference_in_changes_between_members_as_percent_of_their_mean_size": 2.6}, "RPBE against r²SCAN+rVV10": {"on_each_member's_sign": {"agree": 4, "disagree": 0}, "on_each_pair's_order": {"agree": 5, "disagree": 0, "too_close_to_tell": 1}, "mean_difference": -0.0675, "mean_absolute_difference_as_percent_of_the_mean_size": 12.0, "mean_absolute_difference_in_changes_between_members_as_percent_of_their_mean_size": 6.5}}}]}